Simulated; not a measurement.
{"formula": "Y2VPt3Ge4", "space_group": "P-4m2", "property": "magnetic ground state among collinear orders", "method": {"name": "r²SCAN", "program": "dft", "known_error": "On metals of V to Ni other than oxides and halides in our tests, it told rightly whether a magnet has a net moment or is an antiferromagnet in 82 of 96, made strong magnets' net moments 14% too large on average, and gave moments to 13 of 22 that have no magnetic order. Its competing phases and elements may have used any of our builds. Put on one zero, their energies agreed within 0.13 meV per atom in nine of ten, but about one magnetic run in fifty ended in another state."}, "notes": ["The moments are spins alone, and a site's is that within a sphere whose radius is about 0.4 of its atom's shortest bond.", "The values with spin–orbit coupling rest on a further run, with no atom moved and the spins started along c. All the others leave it out.", "Plain r²SCAN's moments in the antiferromagnetic metals that we tested were about right where the measured ones are large, but 1 to 2 μB too high where those are about 2 μB or less. Plain r²SCAN also gives moments, small or large, to many metals that have no magnetic order."], "caution": "Some of these results are doubtful; see the notes after them.", "structure": {"cell": {"a": 4.157, "c": 10.663}, "sites": [["Y", "2g", 0, 0.5, 0.2481], ["V", "1a", 0, 0, 0], ["Pt", "1b", 0.5, 0.5, 0], ["Pt", "2g", 0, 0.5, 0.6327], ["Ge", "1c", 0.5, 0.5, 0.5], ["Ge", "1d", 0, 0, 0.5], ["Ge", "2g", 0, 0.5, 0.8627]], "relaxed_in": "r²SCAN", "starting_structure": "a calculated one from the Alexandria database"}, "values": {"magnetic_order": "antiferromagnetic", "kind_of_order_is_decided_in_this_method": true, "net_moment_μB_per_formula_unit": 0.0, "site_moments_μB": {"V": [2.02, -2.02]}, "with_spin_orbit": {"sizes_of_spin_moments_μB": {"V": 2.02}}, "without_it_on_the_same_k_points": {"sizes_of_spin_moments_μB": {"V": 2.02}}, "list_of_orders": [{"order": "the ground state's order (spins opposed in all of the V–V pairs at 4.16 Å and all at 10.66 Å)", "energy_meV_per_magnetic_atom": -14.6}, {"order": "spins opposed in none of the V–V pairs at 4.16 Å and all at 10.66 Å", "energy_meV_per_magnetic_atom": -5.9}, {"order": "spins opposed in all of the V–V pairs at 4.16 Å and half at 10.66 Å", "energy_meV_per_magnetic_atom": -3.3}, {"order": "parallel spins", "energy_meV_per_magnetic_atom": 0}]}, "ground_state": {"method": "r²SCAN", "program": "dft", "energy_above_hull_meV_per_atom": 36}, "notes_on_the_results": {"notes": ["By their coarse meshes of k-points, the list's energies can be several meV off.", "Spins are opposed in all of the V–V pairs at 4.16 Å and in none at 5.88 Å. The spins form alternating (111) layers, 2.8 Å apart.", "This is the lowest state found from eight collinear starts. The list's distances and energies, per V, are from rougher runs with fewer k-points, on the structure relaxed from parallel spins. With the two compared states relaxed and with the full k-points, this state lies 12.8 meV per V below parallel spins. The list leaves out further states, from +12.8 up."]}}